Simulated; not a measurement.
{"formula": "K4SnSiSe6", "space_group": "P1", "property": "refractive index and optical absorption", "method": {"name": "r²SCAN+rVV10 by independent particles, moved to HSE06's gap, without excitons, local fields, phonons or spin–orbit coupling", "program": "dft", "known_error": "In our tests on 54 crystals with direct gaps over 1.2 eV, it missed the refractive index measured below the gap by 3% on average, while Abbe numbers were about a quarter too high, and absorption near the edge was often only half the measured."}, "notes": ["The onsets share the error of HSE06's gap. In our tests on 150 semiconductors to which it gave 1 to 4 eV, HSE06 missed the measured gap by 0.3 eV on average, and was up to about 1 eV too narrow in ionic ones.", "The remaining notes are on the crystal's structure and ground state.", "The gap in r²SCAN+rVV10 is typically 20 to 30% too narrow, by our tests."], "structure": {"cell": {"a": 6.832, "b": 7.426, "c": 8.52, "alpha": 74.86, "beta": 73.42, "gamma": 67.15}, "sites": [["K", "1a", 0, 0, 0], ["K", "1a", 0.2061, 0.4099, 0.2294], ["K", "1a", 0.4726, 0.7321, 0.424], ["K", "1a", 0.7541, 0.6663, 0.7968], ["Sn", "1a", 0.4675, 0.2615, 0.7983], ["Si", "1a", 0.7564, 0.1395, 0.4234], ["Se", "1a", 0.2591, 0.611, 0.8261], ["Se", "1a", 0.4047, 0.1459, 0.5596], ["Se", "1a", 0.4776, -0.0002, 0.0459], ["Se", "1a", 0.7439, 0.3744, 0.1971], ["Se", "1a", 0.852, 0.2415, 0.6253], ["Se", "1a", 0.9533, 0.8259, 0.3966]], "relaxed_in": "r²SCAN+rVV10", "starting_structure": "a calculated one from the Open Quantum Materials Database"}, "values": {"refractive_index_at_long_wavelengths": 2.11, "electronic_permittivity": 4.44, "refractive_index_at_589_nm": 2.23, "refractive_index_at_589_nm_by_polarisation": {"at 17° from a": 2.13, "at 37° from c": 2.27, "at 35° from b": 2.28}, "birefringence_at_long_wavelengths": 0.13, "birefringence_at_589_nm": 0.152, "abbe_number": 11, "onset_of_direct_absorption_at_1_per_μm_eV": 2.96, "onset_above_band_gap_eV": 0.11, "onset_of_direct_absorption_at_10_per_μm_eV": 3.23, "direct_absorption_at_589_nm_per_μm": 0, "efficiency_of_an_ideal_solar_cell_0.5_μm_thick_by_direct_absorption_percent": 5.1}, "ground_state": {"method": "r²SCAN+rVV10", "program": "dft", "energy_above_hull_meV_per_atom": 9, "magnetic_order": "none"}, "notes_on_the_results": {"notes": ["Every transition is moved up by 0.58 eV, which makes the least direct gap 2.86 eV, as in HSE06. That is also its band gap, to within 0.02 eV.", "The transition across r²SCAN+rVV10's least direct gap, at Γ, is weak: its Kane energy 2|p|²/m is 0.26 eV, as a mean over polarisations. The first transition at that point whose mean Kane energy is 1 eV or more lies 0.33 eV higher.", "Some polarisation reaches 1 per μm at 2.91 eV, and at 3.07 eV all of them do, a spread of 0.16 eV. The first polarisation lies at 11° from a and the last at 9° from c, 89° apart.", "Up to 10 eV, the mean ε₂, smoothed by 0.1 eV, has peaks of 3.7 at 4.5 eV, 5.8 at 5.6 eV, 6.3 at 6.6 eV and 7.2 at 7.7 eV.", "Sunlight (AM1.5G) offers 2.7 mA/cm² above the band gap of 2.85 eV, of which a film 500 nm thick on a mirror, with no reflection at its front, absorbs 2.2. With only the radiative loss of a perfect absorber with that gap, a film's efficiency would be 5.1%."]}, "run_times": {"this_property": ["HSE06 single point with band energies (12 atoms, 36 k-points, bands at 8 k-points): 83 s on 32 vCPUs (Intel Xeon).", "r²SCAN+rVV10 single point with independent-particle optics (12 atoms, 48 k-points, 141 bands, k·p interpolation between the k-points): 45 s on 16 vCPUs (Intel Xeon).", "r²SCAN+rVV10 single point with independent-particle optics (12 atoms, 48 k-points, 1 k-point for the optics, 24 empty bands): 40 s on 16 vCPUs (Intel Xeon).", "Together these used 67 vCPU-minutes."]}}